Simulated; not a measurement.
{"formula": "Li2IBr", "space_group": "P3m1", "property": "electric field gradients and quadrupole couplings", "method": {"name": "r²SCAN+rVV10", "program": "dft", "known_error": "In our tests on 74 crystals, 83 quadrupole couplings of various elements lay typically 10% from the measured ones, and within 25% four times in five, though small ones can be far off."}, "notes": ["The gradients are for atoms at rest. Vzz is the tensor's principal value of largest size. A coupling is the size of eQVzz/h, for the isotope's tabulated quadrupole moment Q (Stone, IAEA, INDC(NDS)-0833, 2021). A site's number counts its element's sites in the structure's order.", "Spin–orbit coupling is left out, which can move the gradients at and beside I. In our tests it moved some heavy elements' by next to nothing, and Bi's in Bi₂Se₃ by over half.", "The remaining notes are on the crystal's structure and ground state.", "The gap of a halide in r²SCAN+rVV10 is typically 25 to 35% too narrow, by our tests.", "With spin–orbit coupling a gap in r²SCAN+rVV10 is usually too narrow, so it needn't be nearer the real one than the gap without."], "structure": {"cell": {"a": 4.325, "c": 6.963}, "sites": [["Li", "1a", 0, 0, 0], ["Li", "1b", "1/3", "2/3", 0.4524], ["I", "1a", 0, 0, 0.6005], ["Br", "1b", "1/3", "2/3", 0.0937]], "relaxed_in": "r²SCAN+rVV10", "starting_structure": "a calculated one from the Materials Project"}, "values": {"sites": {"Li1": {"Vzz_1e21_V_per_m2": 0.03, "asymmetry": 0.0, "isotope": "7Li", "quadrupole_coupling_size_MHz": 0.029, "highest_NQR_line_MHz": 0.014}, "Li2": {"Vzz_1e21_V_per_m2": -0.026, "asymmetry": 0.0, "isotope": "7Li", "quadrupole_coupling_size_MHz": 0.025, "highest_NQR_line_MHz": 0.013}, "I": {"Vzz_1e21_V_per_m2": 4.81, "asymmetry": 0.0, "isotope": "127I", "quadrupole_coupling_size_MHz": 80.1, "highest_NQR_line_MHz": 24.0}, "Br": {"Vzz_1e21_V_per_m2": -2.91, "asymmetry": 0.0, "Vzz_axis": "along c (towards a neighbouring Li)", "isotope": "79Br", "quadrupole_coupling_size_MHz": 21.7, "highest_NQR_line_MHz": 10.9}}}, "ground_state": {"method": "r²SCAN+rVV10", "program": "dft", "energy_above_hull_meV_per_atom": 19, "magnetic_order": "none"}, "notes_on_the_results": {"notes": ["By Löwdin's projections, Br's p orbital along the axis of Vzz holds 1.92 electrons, and the two across it 1.92 each on average. These counts move charge from anions to cations, so they compare only between sites with like neighbours, and to about 0.03 electron. In our tests an imbalance of under 0.2 electron followed the gradient poorly."]}, "run_times": {"this_property": ["r²SCAN+rVV10 single point with electric field gradients (4 atoms, 450 k-points): 16 s on 4 vCPUs (Intel Xeon).", "r²SCAN+rVV10 single point (4 atoms, 450 k-points): 19 s on 4 vCPUs (Intel Xeon).", "Together these used 2.3 vCPU-minutes."]}}